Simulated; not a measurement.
{"formula": "BeAl2O4", "space_group": "Pnma", "property": "the elastic constants, and the bulk, shear and Young's moduli", "method": {"name": "small strains, starting from the crystal as relaxed in PBE+D3", "program": "our DFT code", "run_in": "PBE+D3", "as_run": ["Our DFT code strained the relaxed crystal, in PBE+D3."], "in_general": "The cell is strained slightly along each independent direction, its atoms are relaxed, and the elastic constants are read from the stresses, in the ground state's own method and magnetic order. The moduli are Hill's means for a dense polycrystal at 0 K. They say how a perfect crystal gives at first, and nothing of when it yields or breaks. Our DFT code, VASP or ABINIT gives the forces and stresses, and our own scripts fit the constants to them. Outside our DFT code they also relax the atoms, and they correct VASP's stress for its cutoff."}, "notes": ["Our DFT code strained the relaxed crystal, in PBE+D3."], "structure": {"cell": {"a": 9.432, "b": 5.491, "c": 4.436}, "sites": [["Be", "4c", 0.0925, 0.25, 0.4323], ["Al", "4a", 0, 0, 0], ["Al", "4c", 0.2725, 0.25, 0.9947], ["O", "4c", 0.0904, 0.25, 0.7858], ["O", "4c", 0.4333, 0.25, 0.2405], ["O", "8d", 0.1635, 0.0158, 0.2568]], "relaxed_in": "PBE+D3", "starting_structure": "a measured one from the Crystallography Open Database"}, "values": {"bulk_modulus_in_GPa": 222, "shear_modulus_in_GPa": 153, "Young's_modulus_in_GPa": 373}, "notes_on_the_results": {"notes": ["Elastic constants in GPa (atoms relaxed under strains of about 1%, x along a and y in the plane of a and b): C₁₁ = 416, C₁₂ = 118, C₁₃ = 103, C₂₂ = 441, C₂₃ = 98.2, C₃₃ = 500, C₄₄ = 140, C₅₅ = 146, C₆₆ = 140.", "A polycrystal, by Hill's mean: bulk modulus 222 GPa, shear modulus 153 GPa, Young's modulus 373 GPa, Poisson's ratio 0.22."]}, "run_times": {"this_calculation": ["Our DFT code, PBE+D3 relaxation in a fixed cell for the elastic constants, 6 runs (28 atoms, 80 k-points): from 13 s to 84 s (both of those: 6 steps) on 16 vCPUs (Intel Xeon), summing to 3.0 min."]}}